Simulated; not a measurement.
{"formula": "ScInSeS", "space_group": "R3m", "property": "relaxed structure and formation energy", "method": {"name": "r²SCAN", "program": "dft", "known_error": "On layered and molecular crystals in our tests, it missed measured formation enthalpies by 0.09 eV per atom on average, and without dispersion forces made volumes 4% too large. Its competing phases and elements may have used one too. Put on one zero, their energies agreed within 0.13 meV per atom in nine of ten, but about one magnetic run in fifty ended in another state."}, "notes": ["A learned potential took the relaxation's first steps, and DFT finished it. No distortion of lower symmetry was looked for, except any that an order of spins or orbitals brings, so the crystal may be unstable against one.", "The hull is built from a list of measured and predicted phases of these elements, in the same method. Most of those were relaxed by a learned potential and then loosely by DFT, which in a few left the potential's cell as it was.", "In our tests the cohesive energies of 22 transition metals missed by 0.4 eV per atom on average, and a compound carries its elements' errors in proportion.", "Our list of phases has no other structure of this formula, so none was compared."], "caution": "Some of these results are doubtful; see the notes after them.", "structure": {"cell": {"a": 3.826, "c": 23.151}, "sites": [["Sc", "3a", 0, 0, 0], ["In", "3a", 0, 0, 0.1696], ["Se", "3a", 0, 0, 0.5954], ["S", "3a", 0, 0, 0.3896]], "relaxed_in": "r²SCAN", "before_relaxation": {"source": "a calculated one from the Alexandria database", "space_group": "R3m", "cell": {"a": 3.833, "c": 23.063}, "sites": [["Sc", "3a", 0, 0, 0], ["In", "3a", 0, 0, 0.1662], ["Se", "3a", 0, 0, 0.596], ["S", "3a", 0, 0, 0.3916]]}}, "values": {"formation_energy_eV_per_atom": -1.418, "energy_above_hull_meV_per_atom": 78, "cohesive_energy_eV_per_atom": 4.39, "band_gap_eV": 0.59, "gap_is_direct": false, "least_direct_gap_eV": 1.61, "density_g_per_cm3": 4.6, "volume_Å3_per_atom": 24.46, "magnetic_order": "none", "dimensions_of_bonding": 2, "is_polar": true, "nearest_neighbours_Å": {"Sc–S": 2.56, "Sc–Se": 2.76, "In–Se": 3.08}, "neighbours": {"Sc": "3 S at 2.56 Å and 3 Se at 2.76 Å [ScS₃Se₃ octahedron, angles 88 to 96°]", "In": "3 Se at 3.08 Å [distorted InSe₃ trigonal pyramid]", "Se": "3 Sc at 2.76 Å and 3 In at 3.08 Å", "S": "3 Sc at 2.56 Å"}, "shortest_distances_of_other_pairs_Å": {"In–S": 3.43, "Sc–Sc": 3.83, "In–In": 3.83, "Sc–In": 3.93}, "lowest_mixture_of_other_formulas": [{"formula": "Sc2S3", "space_group": "Fddd", "share_of_atoms": 0.417, "formation_energy_eV_per_atom": -2.197, "structure_is_from": "the Materials Project"}, {"formula": "InSe", "space_group": "P6_3/mmc", "share_of_atoms": 0.25, "formation_energy_eV_per_atom": -0.682, "structure_is_from": "the Materials Project"}, {"formula": "Sc2Se3", "space_group": "Fddd", "share_of_atoms": 0.208, "formation_energy_eV_per_atom": -1.97, "structure_is_from": "the Materials Project"}, {"formula": "In", "share_of_atoms": 0.125}], "energy_above_that_mixture_meV_per_atom": 78}, "notes_on_the_results": {"notes": ["With a gap as narrow as this crystal's, r²SCAN can put the wrong valley lowest, as it does in Ge.", "Through its 3 Se and 3 S, Sc shares edges with 6 Sc and 3 In, and corners with 3 In. Through its 3 Se, In shares edges with 3 Sc, and corners with 3 Sc and 6 In (In–Se–In 77°).", "The strongest bonds, judged by their lengths, form layers, and the shortest contact between those is In–S at 3.43 Å.", "The formation energy is relative to hcp Sc (ferromagnetic in r²SCAN, unlike the real metal; the moments lower that metal by about 40 meV per Sc atom), tetragonal In, trigonal Se and orthorhombic S₈.", "No moments survive from a start with parallel spins.", "The band gap is indirect, from the zone-boundary point k = (0, 0, 1.5) to the zone-boundary point k = (0, 0.5, 1). The least direct gap lies at the zone-boundary point k = (0, 0, 1.5). Here k is in the reciprocal axes of the conventional cell.", "At its size, the gap in r²SCAN is typically 20 to 40% too narrow, by our tests, and can be under half the real one."]}, "run_times": {"relaxation_and_ground_state": ["The learned potential PET-MAD, first guess at the structure, which DFT may not use (4 atoms): 13 s on 4 vCPUs (Intel Xeon).", "r²SCAN single point (4 atoms, 100 k-points, spin-polarised): 7 s on 4 vCPUs (AMD EPYC).", "r²SCAN relaxation, 2 runs (4 atoms): 10 s (100 k-points, 8 steps) and 16 s (400 k-points, 5 steps) on 4 vCPUs (AMD EPYC).", "r²SCAN single point with band energies, 2 runs (4 atoms, 256 k-points): 6 s (bands at 16 k-points) and 12 s (bands at 154 k-points) on 4 vCPUs (AMD EPYC).", "Together these used 4.3 vCPU-minutes."]}}